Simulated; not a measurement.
{"formula": "KZn4P3", "space_group": "R-3m", "property": "relaxed structure and formation energy", "method": {"name": "r²SCAN", "program": "dft", "known_error": "On compounds other than oxides and halides in our tests, it missed measured formation enthalpies by 0.06 eV per atom and volumes by 1.6% on average. Its competing phases and elements may have used any of our builds. Put on one zero, their energies agreed within 0.13 meV per atom in nine of ten, but about one magnetic run in fifty ended in another state."}, "notes": ["The hull is built from a list of measured and predicted phases of these elements, in the same method. Most of those were relaxed by a learned potential and then loosely by DFT, which in a few left the potential's cell as it was.", "A label such as Zn1 counts that element's sites, in the structure's order.", "The formation energy is relative to bcc K, hcp Zn and black P (measured enthalpies usually start from red P or else from white P, which lies higher)."], "caution": "Some of these results are doubtful; see the notes after them.", "structure": {"cell": {"a": 4.015, "c": 34.23}, "sites": [["K", "3a", 0, 0, 0], ["Zn", "6c", 0, 0, 0.1964], ["Zn", "6c", 0, 0, 0.4134], ["P", "3b", 0, 0, 0.5], ["P", "6c", 0, 0, 0.265]], "relaxed_in": "r²SCAN", "before_relaxation": {"source": "a measured one from the Crystallography Open Database", "space_group": "R-3m", "cell": {"a": 4.045, "c": 34.184}, "sites": [["K", "3a", 0, 0, 0], ["Zn", "6c", 0, 0, 0.1968], ["Zn", "6c", 0, 0, 0.4134], ["P", "3b", 0, 0, 0.5], ["P", "6c", 0, 0, 0.2659]]}}, "values": {"formation_energy_eV_per_atom": -0.411, "energy_above_hull_meV_per_atom": 0, "cohesive_energy_eV_per_atom": 2.52, "band_gap_eV": 0.73, "gap_is_direct": false, "least_direct_gap_eV": 0.98, "density_g_per_cm3": 4.1, "volume_Å3_per_atom": 19.92, "magnetic_order": "none", "dimensions_of_bonding": 3, "is_polar": false, "nearest_neighbours_Å": {"Zn–P": 2.35, "K–P": 3.29}, "neighbours": {"K": "6 P at 3.29 Å", "Zn1": "4 P (1 at 2.35 and 3 at 2.53 Å) and 6 Zn (3 at 3.03 and 3 at 3.08 Å) [ZnP₄ tetrahedron, angles 105 to 114°]", "Zn2": "4 P (3 at 2.35 and 1 at 2.96 Å) and 3 Zn at 3.03 Å [ZnP₄ tetrahedron, uneven bonds, angles 100 to 117°]", "P1": "8 Zn (6 at 2.53 and 2 at 2.96 Å)", "P2": "4 Zn at 2.35 Å and 3 K at 3.29 Å"}, "shortest_distances_of_other_pairs_Å": {"K–Zn": 3.59}, "lowest_mixture_of_other_formulas": [{"formula": "K2Zn5P4", "space_group": "Cmcm", "share_of_atoms": 0.688, "formation_energy_eV_per_atom": -0.46, "structure_is_by_analogy": true}, {"formula": "Zn3P2", "space_group": "P4_2/nmc", "share_of_atoms": 0.312, "formation_energy_eV_per_atom": -0.277, "structure_is_from": "the Materials Project"}], "energy_above_that_mixture_meV_per_atom": -8}, "measured": ["Measured at 200 K: a = 4.045 Å and c = 34.184 Å (He et al., Inorganic Chemistry, 2011; COD 4326070). The relaxed volume is 1.4% smaller. In the measured cell, the relaxed fractional coordinates put every atom within 0.04 Å of its measured place.", "Measured: volume 20.19 Å³/atom (200 K, diffraction)."], "notes_on_the_results": {"notes": ["A learned potential took the relaxation's first steps, and DFT finished it. Its relaxation looked for no distortion of lower symmetry, except any that an order of spins or orbitals brings. A separate calculation of its harmonic phonons, in the same method, gave an imaginary mode. That may mean that the crystal would distort at 0 K. These values are for the structure as given.", "Through its 4 P, Zn1 shares edges with 6 Zn, and corners with 12 Zn (Zn–P–Zn 105 to 180°). Through its 4 P, Zn2 shares edges with 3 Zn, and corners with 10 Zn (Zn–P–Zn 114 to 180°). That count leaves out K.", "Learned potentials relaxed some other structures of this formula and put them higher, and DFT didn't calculate them, so one may still be lower. The nearest is in space group P4/mmm, and is estimated to lie about 10 meV per atom higher.", "The relaxed crystal is itself among the listed phases, one from the Materials Project, and the Materials Project or the COD lists a sample in its space group.", "No moments survive from a start with parallel spins.", "The band gap is indirect, from Γ to the zone-boundary point k = (0, 0.5, 1). The least direct gap lies at Γ. Here k is in the reciprocal axes of the conventional cell.", "At its size, the gap in r²SCAN is typically 20 to 40% too narrow, by our tests, and can be under half the real one."]}, "run_times": {"relaxation_and_ground_state": ["r²SCAN single point, 3 runs (8 atoms): from 8 s (100 k-points, spin-polarised) to 9 s (338 k-points) on 4 vCPUs (AMD EPYC), summing to 26 s.", "r²SCAN relaxation (8 atoms, 128 k-points, 5 steps): 10 s on 4 vCPUs (AMD EPYC).", "r²SCAN single point with band energies, 2 runs (8 atoms, 169 k-points): 6 s (bands at 8 k-points) and 10 s (bands at 89 k-points) on 4 vCPUs (AMD EPYC).", "Together these used 3.5 vCPU-minutes."]}}